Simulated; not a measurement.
{"formula": "In2TeSe4", "space_group": "I4/m", "property": "point defect", "of": {"defect": "interstitial In"}, "method": {"name": "r²SCAN+rVV10 supercell at one k-point, searched from several starting structures in PBEsol, corrected for its size, and set against HSE06's band edges", "program": "VASP 6.6.1, with our DFT code for the band edges and the permittivity, and pydefect 0.10.1 for the correction", "known_error": "This sort of defect wasn't checked systematically, but donors' levels deeper than 0.1 eV were 0.4 eV from measured ones on average, and anion vacancies' 0.6 eV; formation energies were 0.5 eV off for Schottky and Frenkel pairs, nearly all in halides, and a like calculation of neutral oxygen vacancies was 0.8 eV off."}, "notes": ["Charges from +1 to −1 were calculated, in a supercell of 56 atoms whose images lie 12.8 Å apart. There, at one mean-value k-point, away from Γ, VASP relaxed seven defect structures with PBEsol, and then, with r²SCAN+rVV10, the best at each charge that the defect held. A relaxation stops, often at its first step in the second functional, once it is predicted to gain under 4 meV more in the first or 8 meV in the second, and that gain is counted. One that runs out of steps may have up to 50 meV left. The size correction (after Kumagai and Oba) uses a static permittivity of 10 to 23 by axis.", "Only its likeliest places were calculated, so a lower one may have been missed. Only the nearest neighbours are listed, so longer bonds may be left out.", "The remaining notes are on the crystal's structure and ground state.", "The gap in r²SCAN+rVV10 is typically 20 to 30% too narrow, by our tests."], "caution": "Some of these results are doubtful; see the notes after them.", "values": {"host_band_gap_eV": 2.05, "stable_charges": null, "transition_levels": [{"charges": "+1/0", "above_valence_band_eV": null, "below_conduction_band_eV": null}], "formation_energy_with_fermi_level_at_valence_band_top_eV": {"+1": 0.58, "0": null, "-1": 4.79}, "formation_energy_with_fermi_level_in_mid_gap_eV": null, "growth_for_these_energies": {"favours_the_defect": "most", "chemical_potentials_from_elements_at_0_K_eV": {"In": -1.62}, "in_equilibrium_with": ["solid Te₂Se from our own calculations", "solid In₂Se₃ (structure by analogy)"]}, "opposite_growth": {"chemical_potentials_from_elements_at_0_K_eV": {"In": -1.69}, "in_equilibrium_with": ["elemental Se", "solid TeSe₂ from the Materials Project"], "adds_to_formation_energy_eV": 0.07}}, "structure": {"cell": {"a": 7.566, "c": 6.965}, "sites": [["In", "4d", 0, 0.5, 0.25], ["Te", "2a", 0, 0, 0], ["Se", "8h", 0.1891, 0.3236, 0]], "relaxed_in": "r²SCAN+rVV10", "starting_structure": "a calculated one from the Alexandria database"}, "ground_state": {"method": "r²SCAN+rVV10", "program": "our DFT code", "energy_above_hull_meV_per_atom": 0, "magnetic_order": "none"}, "notes_on_the_results": {"notes": ["Aligned by the mean electrostatic potential, HSE06's valence-band top lies 0.28 eV below r²SCAN+rVV10's, and its conduction-band bottom 0.16 eV above r²SCAN+rVV10's, whose gap is 1.61 eV with the supercell's settings. These values leave out spin–orbit coupling, which hardly changes the ground state's gap. Unless it is said below, a deep level stays put while those edges move, so its depth changes by that edge's shift.", "The level (+1/0) isn't settled: at a charge of 0, not every starting structure settled in the search for a distortion that traps its electron. It isn't known whether the defect can turn negative.", "At a charge of +1, it has 4 Se at 2.92 Å and 2 Te at 3.47 to 3.50 Å.", "At a charge of −1 it or the atoms near it can rearrange, but the best such structure that was found misses being stable by 0.12 eV where it comes nearest: it has 4 Se at 2.89 to 3.06 Å, 1 Te at 3.30 Å and 1 In at 3.39 Å, and one Se atom has moved 0.7 Å off its site.", "From its element at 0 K, whatever else that would form, it costs 1.62 eV less.", "These further numbers aren't settled. At a charge of 0 the search for a trapped electron found one that is bound by 0.09 eV, but its level reached the gap's other edge, where this method can't follow it. The distortion that traps the electron costs 0.61 eV, so that its light would peak at 1.35 eV. With a calculated band mass of 0.24 free-electron masses, a hydrogen-like model would bind the electron at a charge of 0 by roughly 0.011 eV.", "A separate search, for the crystal's doping limits, found this defect lower, with a formation energy at the valence-band top of −1.98 eV at a charge of +3 and −0.70 eV at +2. So which charges are stable isn't settled, nor is any level or energy that this undercuts.", "These numbers aren't settled, and are only for information. The charges that came out stable are +1 and 0. With the Fermi level at the valence-band top, the formation energy came out at 2.62 eV or less at a charge of 0. A bound isn't a run's energy, but that of the next charge with a weakly bound carrier added. In mid-gap the formation energy came out at 1.61 eV."]}, "run_times": {"this_property": ["Our DFT code, r²SCAN single point, 2 runs (7 atoms): 5 s (45 k-points) and 33 s (192 k-points) on 4 vCPUs (Intel Xeon Platinum 8488C).", "Our DFT code, r²SCAN single point with band energies, 5 runs (7 atoms): from 5 s (45 k-points, bands at 43 k-points) to 15 s (45 k-points, bands at 57 k-points) on 4 vCPUs, summing to 53 s.", "Our DFT code, HSE06 single point with band energies (7 atoms, 45 k-points, bands at 7 k-points): 72 s on 16 vCPUs (Intel Xeon).", "Our DFT code, r²SCAN DFPT Γ-point phonons, permittivity and Born charges with their ground state (7 atoms, 72 k-points, 6×6×6 k-mesh for the density and further k-points of its own for the field's response): 3.3 min on 4 vCPUs (Intel Xeon Platinum 8375C).", "pydefect, finite-size charge corrections, 13 runs: 2 to 3 s each on 4 vCPUs (AMD EPYC), summing to 32 s.", "Its runs, timed or not, include those on the perfect crystal, and any on an element, but not those behind its hull of competing phases."]}}